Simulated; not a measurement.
{"formula": "YZrPd6", "space_group": "P4/mmm", "property": "optical response and colour of a metal", "method": {"name": "r²SCAN", "program": "dft", "known_error": "In our tests on 21 metals, its reflectance near 633 nm missed the measured one by 4 percentage points in the median, but by 19 to 28 in copper, TiN and AuAl₂, and in an earlier test by 38 in VN."}, "notes": ["The spectrum is that of independent particles, without local fields or spin–orbit coupling. The free electrons' damping isn't calculated, but taken as 0.1 eV. The transitions between bands are smeared by 0.1 eV, and their lifetimes, which would smooth peaks and dips, are left out.", "A reflectance is a flat surface's at normal incidence, and the colour is that of its mirror reflection in daylight. They and ε are means over polarisations. The film is free-standing and has that mean ε, and the sunlight is AM1.5G. The sphere is far smaller than the wavelength, and a value for a range is a mean over photon energy.", "The lowest plasmon is taken as the first energy at which ε₁ rises through zero with an ε₂ under 2, or under 5 if that zero is sharp. The strongest peak of energy loss can lie far higher."], "structure": {"cell": {"a": 4.041, "c": 8.101}, "sites": [["Y", "1a", 0, 0, 0], ["Zr", "1b", 0, 0, 0.5], ["Pd", "1c", 0.5, 0.5, 0], ["Pd", "1d", 0.5, 0.5, 0.5], ["Pd", "4i", 0, 0.5, 0.2596]], "relaxed_in": "r²SCAN", "starting_structure": "a calculated one from the Alexandria database"}, "values": {"unscreened_plasma_energy_of_free_electrons_eV": 4.01, "least_unscreened_plasma_energy_over_polarisations_eV": 3.89, "polarisation_of_plasmon_and_onset": "none, as they are those of the mean ε", "lowest_plasmon_eV": 0.78, "interband_onset_eV": null, "width_of_clear_window_above_plasmon_eV": 0.0, "reflectance_percent": {"450 nm": 62, "550 nm": 61, "633 nm": 57, "650 nm": 56}, "permittivity_at_633_nm": {"ε1": 33, "ε2": 30}, "interband_ε2": {"0.5 eV": 2.2, "0.75 eV": 1.5, "1 eV": 6.7, "1.25 eV": 2.7, "1.5 eV": 8.4, "2 eV": 33, "3 eV": 21, "5 eV": 9.5}, "colour_CIELAB": {"L*": 82, "a*": -2, "b*": -1, "C*": 3}, "sunlight_absorbed_by_an_opaque_piece_percent": 48, "daylight_through_a_10_nm_film_percent": 9, "width_of_hyperbolic_range_eV": 0.0, "absorption_of_a_small_sphere_in_water_um2_per_um3": {"400 to 700 nm": 7.8, "700 to 1350 nm": 1.8}, "mean_interband_ε2_from_800_to_2500_nm": 3.9}, "ground_state": {"method": "r²SCAN", "program": "dft", "energy_above_hull_meV_per_atom": 0, "magnetic_order": "none"}, "notes_on_the_results": {"notes": ["The free electrons' plasma energy is 4.01 eV (4.1 across c and 3.9 along c). With the transitions between bands, the lowest plasmon lies at 0.78 eV, where the mean ε₁ rises through zero and ε₂, with the free electrons' part, is 4.8. With such a loss a zero counts only if its width is under a fifth of its energy, and this one's width is 0.11 eV, which depends on the assumed damping. By axis, the lowest plasmons are: 0.78 eV across c and none under 8 eV (a zero at 0.79 eV is too damped) along c.", "Up to 8 eV, the mean ε₂ of the transitions between bands has local peaks of 7.4 at 1.0 eV and 42 at 2.2 eV. It is already over 1 at 0.3 eV, the lowest energy that is looked at, so no onset is given. It is over 1 at the plasmon, so no clear window, in which it would stay under 1, opens there.", "Between 0.5 and 5 eV, a small sphere of it in water absorbs with its most prominent peak at 0.75 eV, where its cross-section for each volume is 15 μm² per μm³ and ε is −2.9 + 4.8i. By 5 eV that cross-section has risen further, to 55. The sphere's plasmon needs ε₁ near −3.5 and a small ε₂.", "From 3.61 eV to 3.69 eV, ε₁ is negative for one polarisation and positive for another, and that is the widest of several such stretches. But to count as hyperbolic it has to be larger in size than ε₂ in both, and no such range is 0.05 eV wide. Within that stretch it comes nearest at 3.64 eV, where ε is −1.7 + 15i across c and 0.18 + 16i along c."]}, "run_times": {"this_property": ["r²SCAN single point with independent-particle optics (8 atoms, 432 k-points, 80 empty bands, k·p interpolation between the k-points): 39 min on 4 vCPUs (AMD EPYC)."]}}